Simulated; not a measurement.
{"formula": "Mo3Fe3N", "space_group": "Fd-3m", "property": "dilute substitutional solute", "of": {"solute": "O", "on_the_site_of": "N"}, "method": {"name": "r²SCAN supercell, relaxed in a fixed cell and corrected for its strain", "program": "dft", "known_error": "In pure non-magnetic metals, plain r²SCAN missed 22 measured heats of solution by 0.13 eV on average and up to 0.5, 32 changes of volume by 0.6 Å³ and up to 3.8, with transition metals' the worst, and 18 bindings with a vacancy by 0.07 eV and up to 0.2, and all three heats at saturation were 0.3 to 0.7 eV too high; no compound was checked; no magnet was checked in this functional."}, "notes": ["One atom of O took the place of one of N in a ferromagnetic supercell of 112 atoms that repeats every 11.2 Å, and the atoms were relaxed in the fixed cell.", "The remaining notes are on the crystal's structure and ground state.", "r²SCAN can give a metal moments that are too large, or that the real one lacks, and can choose the wrong order.", "r²SCAN puts the magnetic metals Cr, Fe and Co too low in energy beside many of their compounds, so this crystal's energy above the hull may be too high."], "values": {"replaces": "N", "heat_of_solution_from_its_element_eV": -1.78, "chemical_potential_of_the_replaced_atom_for_that_heat_from_its_element_eV": -1.09, "heat_of_solution_at_saturation_eV": 1.38, "change_of_volume_Å3_per_solute_atom": 0.6}, "structure": {"origin_choice": 2, "cell": {"a": 11.154}, "sites": [["Mo", "48f", 0.4318, 0.125, 0.125], ["Fe", "16c", 0, 0, 0], ["Fe", "32e", 0.2069, 0.2069, 0.2069], ["N", "16d", 0.5, 0.5, 0.5]], "relaxed_in": "r²SCAN", "starting_structure": "a calculated one from the Materials Project"}, "ground_state": {"method": "r²SCAN", "program": "dft", "energy_above_hull_meV_per_atom": 26, "magnetic_order": "ferromagnetic"}, "notes_on_the_results": {"notes": ["Its heat of solution on N is −1.78 eV, counted from O₂ molecules, so dissolving it gives off heat. By these energies the host lies above a mixture of other phases, and so can't grow in equilibrium. The conditions that those would set stand in for its growth, with a chemical potential, counted from the element at 0 K, of −1.09 eV for N. At saturation the heat on N is 1.38 eV, with chemical potentials, counted from the elements at 0 K, of −3.16 eV for O and −1.09 eV for N, in equilibrium with elemental Mo, solid Mo₅N₆ (structure by analogy) and solid MoO₂ from the Materials Project. That heat depends on how stable solid Mo₅N₆ really is, for which only a predicted structure was used. The higher the heat at saturation, the less dissolves there. The other elements' sites weren't calculated, and may be cheaper. The host lies 26 meV per atom above its competing phases of other formulas, and is taken as level with them for the chemical potentials, which is a convention: setting them by the host and some of those phases could move a heat by many times that much.", "Relaxing moves the nearest atoms: 6 Mo by 0.05 Å outwards. The O stays on the site, and as nearest neighbours has 6 Mo at 2.16 Å. By the cell's stress and the host's bulk modulus, each atom of O would swell the crystal by 0.6 Å³, or 5% of a mean atom's volume. The O has next to no moment. It changes the crystal's net moment by −0.12 μB.", "No site between the atoms was calculated. The cell was relaxed again after the O had been pushed 0.3 Å off its place, so that no symmetry could hold it. That gained no more than 0.02 eV. A lower form may still have been missed. Zero-point motion and the entropy of vibrations are left out."]}, "run_times": {"this_property": ["Choice of a supercell, 2 runs: 2 s each on 16 vCPUs (AMD EPYC).", "r²SCAN single point, 4 runs (spin-polarised): from 21 s (28 atoms, 432 k-points) to 4.9 min (112 atoms, 108 k-points) on 16 vCPUs (AMD EPYC), summing to 6.2 min.", "r²SCAN relaxation in a fixed cell, 3 runs (112 atoms, 3×3×3 k-mesh, spin-polarised): from 2.0 min (3 steps) to 15 min (7 steps) on 16 vCPUs (AMD EPYC), summing to 19 min.", "Together these used 6.7 vCPU-hours.", "Its runs, timed or not, include those on the perfect crystal, but not any shared ones behind its elements' energies and its competing phases."]}}